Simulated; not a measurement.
{"formula": "K3LiCr2O8", "space_group": "P-3m1", "property": "Bader charges", "method": {"name": "r²SCAN, with Bader's analysis of the density", "program": "our DFT code", "known_error": "In our tests on over 100 crystals, our DFT code's and VASP's mean charges of an element differed by 0.01 e in the median, and by about 0.3 e at most, in perchlorates, where our DFT code's match a calculation with all the electrons."}, "notes": ["Sites are numbered by element in the order of the structure's list, and are given only where an element's atoms differ by 0.05 e or more.", "A Bader charge is not an oxidation state: in a salt it's usually smaller, and in an alloy it also counts how the atoms share the space.", "Our own script averages the atoms' charges, and gives any maximum of the density on a bond between two like atoms of a non-metal or metalloid to those atoms.", "The remaining notes are on the crystal's structure and ground state.", "In a chromate or an alkali metal's vanadate, the gap in r²SCAN can be too wide, as four were by 15 to 23% in our tests."], "structure": {"cell": {"a": 5.669, "c": 7.371}, "sites": [["K", "1a", 0, 0, 0], ["K", "2d", "1/3", "2/3", 0.3365], ["Li", "1b", 0, 0, 0.5], ["Cr", "2d", "1/3", "2/3", 0.764], ["O", "2d", "1/3", "2/3", 0.9838], ["O", "6i", 0.1762, 0.8238, 0.685]], "relaxed_in": "r²SCAN", "starting_structure": "a calculated one, made by putting other elements into a structure from the Materials Project or the Crystallography Open Database and relaxing it with the learned potential PET-OMat"}, "values": {"mean_charges_e": {"K": 0.87, "Li": 0.92, "Cr": 2.16, "O": -0.98}, "charges_of_unlike_sites_e": {"O1": -0.92, "O2": -1.0}, "mean_basin_volumes_Å3": {"K": 18.3, "Li": 3.4, "Cr": 7.0, "O": 16.6}}, "ground_state": {"method": "r²SCAN", "program": "our DFT code", "energy_above_hull_meV_per_atom": 7, "magnetic_order": "none"}, "run_times": {"this_property": ["Our DFT code, r²SCAN single point with Bader charges (14 atoms, 240 k-points): 9 s on 4 vCPUs (AMD EPYC)."]}}